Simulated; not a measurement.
{"material": "amorphous Sn₆₂Zn₃₀In₈ oxide", "family": "amorphous oxide semiconductors", "design": {"base": "Sn", "second": "In", "second_percent": 8, "third": "Zn", "third_percent": 30, "fourth": null, "fourth_percent": 0}, "nominal_atomic_percent": {"In": 3.01, "O": 62.41, "Sn": 23.31, "Zn": 11.28}, "method": "One cell of this glass, which learned potentials quenched from the melt and DFT then relaxed. One cell's values scatter about the glass's. Springs kept the hot anions from pairing. So fast a quench leaves more disorder than a real glass has, and the composition may really crystallise or unmix. VASP then calculated the cells in r²SCAN+rVV10 at one k-point, without spin. A cell counts as relaxed if no force is over 0.15 eV/Å. A learned potential proposes how the ions follow a strain or a field, and directions in which it slides are pinned. That can leave one cell's modulus a fifth too high. The moduli are Voigt's averages, an upper bound. Neighbours are counted within 1.32 times the cation's usual distance to its three nearest anions, and their means are over the cations. The mean bond length averages each kind of bond's median. The formation energy is from the elements' crystals and molecules, whose runs had their own cutoff and k-meshes, with no correction. The electrons' responses are plain r²SCAN's. ε∞ is from our DFT code, by perturbation theory on a 3×3×3 mesh, with the cells as VASP had relaxed them. The ions' part of κ is VASP's, with Born charges from a finite field at one k-point. The spectrum is VASP's, of independent electrons on a 3×3×3 mesh, with the empty bands raised by HSE06's shift. Tauc's line is fitted where α is 30,000 to 200,000 per cm, and no gap is given where it ends well below the cells' lowest transitions. The index is at 633 nm, from our DFT code's ε∞, with that spectrum's dispersion.", "check_against_measurements": {"summary": "Against measurements on dense films and bulk glasses of oxides and oxynitrides, this method's mean error, and its root-mean-square error in a change, were: density 1% low and 5% (45 cases); Young's modulus 18% low and 21% (29 cases); index 1% high and 3% (34 cases); dielectric constant κ 3% low and 37% (76 cases); Tauc gap 13% low and 23% (31 cases, and 1 with no value). Over amorphous materials of all sorts, they were 1% high and 2% for 50 bond lengths, and 1% high and 13% for 53 coordination numbers. No formation energy or thermal conductivity was compared. Those cases had ε∞ from VASP's finite field at one k-point, so the index and κ with our DFT code's ε∞ haven't been compared with measurements.", "properties": {"density": {"bar": "met", "least_change_taken_as_resolved": "12%"}, "Young's modulus": {"bar": "missed, with an error in a change of 21% (23% among films), against a bar of 11% and 64% for predicting no change", "least_change_taken_as_resolved": "26%"}, "refractive index": {"bar": "missed, with an error in a change of 4.1% among films, against a bar of 3.5% and 19% for predicting no change", "least_change_taken_as_resolved": "7%"}, "dielectric constant κ": {"bar": "missed, with an error in a change of 37% (45% among films), against a bar of 15% and 90% for predicting no change", "least_change_taken_as_resolved": "57%"}, "mean bond length": {"bar": "missed, with an error in a change of 2.7% among films, against a bar of 2% and 22% for predicting no change", "least_change_taken_as_resolved": "4%"}, "mean coordination number": {"bar": "missed, with an error in a change of 13% (15% among films), against a bar of 10% and 69% for predicting no change", "least_change_taken_as_resolved": "17%"}}}, "atoms_in_the_cell": {"In": 2, "O": 63, "Sn": 24, "Zn": 12}, "density_g_per_cm3": 6.379, "youngs_modulus_gpa": 120.304, "mean_coordination": 5.447, "mean_bond_length_angstrom": 2.062, "formation_energy_ev_per_atom": -1.705, "static_dielectric_constant": 15.443, "refractive_index": 2.135, "bulk_modulus_gpa": 107.292, "shear_modulus_gpa": 45.809, "electronic_dielectric_constant": 4.34, "hse06_gap_between_levels_at_gamma_ev": 1.662, "failures": [], "structure_from_the_learned_potential": {"cubic_cell_side_angstrom": 10.844, "positions_angstrom": {"In": [[5.783, 1.401, 9.226], [4.515, 3.549, 7.039]], "O": [[6.838, 9.579, 1.0], [2.629, 1.567, 6.115], [10.296, 9.117, 1.521], [10.424, 7.473, 3.653], [5.11, 1.541, 2.437], [9.468, 3.607, 7.179], [8.76, 7.352, 10.519], [5.214, 5.493, 7.78], [9.004, 9.368, 8.059], [4.386, 10.267, 5.895], [8.532, 0.354, 2.441], [0.139, 6.24, 1.216], [2.609, 6.111, 8.67], [10.297, 7.749, 6.641], [5.372, 4.341, 2.633], [7.759, 1.756, 8.659], [9.057, 4.208, 10.203], [1.141, 10.141, 5.154], [6.696, 2.058, 0.35], [1.996, 8.619, 3.151], [0.547, 8.166, 9.636], [4.917, 7.978, 7.118], [8.526, 5.667, 5.359], [4.269, 9.346, 1.556], [0.278, 2.407, 5.339], [2.5, 7.501, 6.026], [4.691, 0.34, 10.64], [9.474, 9.666, 4.846], [0.586, 2.076, 9.214], [5.917, 7.401, 9.99], [1.12, 10.509, 7.884], [8.522, 2.675, 4.729], [10.39, 4.491, 3.256], [9.791, 0.883, 7.021], [2.829, 5.889, 3.294], [5.851, 4.628, 10.454], [3.329, 4.88, 5.889], [3.619, 8.804, 9.489], [7.775, 7.652, 3.245], [1.874, 0.114, 0.397], [9.906, 2.537, 1.377], [1.425, 3.819, 7.621], [7.267, 8.006, 6.107], [3.001, 6.767, 0.419], [6.323, 10.389, 3.802], [4.836, 2.755, 5.054], [7.97, 6.182, 8.327], [8.126, 5.468, 1.512], [6.201, 10.146, 8.746], [0.508, 5.459, 5.409], [6.598, 0.675, 6.233], [4.444, 8.179, 4.043], [3.443, 2.564, 0.642], [5.771, 5.646, 4.892], [2.501, 3.079, 3.271], [3.227, 0.253, 3.603], [5.473, 7.033, 1.958], [4.087, 2.494, 8.711], [0.034, 5.927, 8.507], [1.033, 4.359, 10.481], [0.433, 0.705, 2.974], [6.692, 3.614, 6.877], [9.471, 0.511, 10.589]], "Sn": [[3.536, 0.558, 1.434], [1.704, 5.772, 6.887], [8.925, 7.66, 4.988], [0.109, 9.499, 3.333], [1.299, 6.418, 10.347], [9.592, 7.54, 8.654], [1.004, 1.699, 7.251], [6.924, 5.634, 6.646], [4.357, 7.03, 8.784], [7.381, 5.876, 10.369], [5.324, 9.304, 10.486], [9.926, 4.104, 5.187], [3.468, 7.462, 2.203], [1.763, 1.581, 4.282], [5.074, 0.86, 4.587], [10.508, 9.792, 6.637], [6.12, 8.736, 2.79], [5.257, 3.314, 0.982], [9.994, 4.497, 1.295], [6.129, 9.54, 6.822], [10.59, 3.954, 8.859], [8.044, 2.12, 6.655], [2.911, 9.189, 4.956], [3.895, 4.278, 3.994]], "Zn": [[9.448, 1.727, 3.269], [2.414, 2.908, 9.871], [4.382, 6.812, 5.586], [9.006, 0.226, 8.828], [0.887, 6.001, 3.513], [8.544, 2.271, 10.685], [1.818, 9.71, 9.605], [8.747, 10.015, 0.912], [9.371, 7.384, 1.688], [6.81, 0.761, 1.97], [6.702, 5.797, 3.02], [0.208, 0.96, 0.808]]}}, "structure_relaxed_by_dft": {"cubic_cell_side_angstrom": 10.824, "positions_angstrom": {"In": [[5.773, 1.401, 9.201], [4.504, 3.545, 7.027]], "O": [[6.828, 9.563, 0.996], [2.631, 1.562, 6.113], [10.304, 9.087, 1.499], [10.41, 7.462, 3.649], [5.116, 1.527, 2.436], [9.454, 3.603, 7.158], [8.728, 7.358, 10.507], [5.202, 5.483, 7.773], [8.964, 9.348, 8.038], [4.379, 10.252, 5.887], [8.521, 0.304, 2.466], [0.13, 6.238, 1.206], [2.595, 6.103, 8.658], [10.291, 7.73, 6.633], [5.359, 4.334, 2.623], [7.749, 1.76, 8.648], [9.026, 4.212, 10.183], [1.137, 10.127, 5.147], [6.689, 2.052, 0.346], [1.992, 8.607, 3.138], [0.541, 8.157, 9.61], [4.909, 7.976, 7.109], [8.515, 5.649, 5.353], [4.26, 9.332, 1.549], [0.284, 2.41, 5.331], [2.488, 7.502, 6.027], [4.68, 0.348, 10.617], [9.447, 9.642, 4.841], [0.562, 2.067, 9.203], [5.902, 7.385, 9.976], [1.112, 10.49, 7.869], [8.499, 2.668, 4.711], [10.371, 4.493, 3.242], [9.769, 0.879, 6.997], [2.823, 5.869, 3.262], [5.825, 4.623, 10.435], [3.315, 4.878, 5.878], [3.605, 8.792, 9.473], [7.77, 7.636, 3.235], [1.873, 0.116, 0.388], [9.879, 2.53, 1.379], [1.433, 3.81, 7.622], [7.258, 7.967, 6.11], [2.999, 6.745, 0.41], [6.318, 10.345, 3.823], [4.827, 2.749, 5.045], [7.956, 6.167, 8.321], [8.107, 5.448, 1.512], [6.192, 10.129, 8.73], [0.505, 5.45, 5.396], [6.596, 0.677, 6.222], [4.441, 8.154, 4.04], [3.425, 2.571, 0.648], [5.765, 5.628, 4.882], [2.504, 3.067, 3.267], [3.227, 0.244, 3.597], [5.467, 7.013, 1.944], [4.068, 2.486, 8.696], [0.022, 5.914, 8.492], [1.017, 4.349, 10.471], [0.444, 0.703, 2.955], [6.682, 3.606, 6.871], [9.443, 0.51, 10.57]], "Sn": [[3.525, 0.56, 1.433], [1.695, 5.771, 6.874], [8.913, 7.635, 4.982], [0.104, 9.485, 3.319], [1.29, 6.411, 10.327], [9.567, 7.528, 8.644], [0.999, 1.699, 7.238], [6.913, 5.626, 6.638], [4.342, 7.021, 8.767], [7.357, 5.869, 10.353], [5.313, 9.29, 10.461], [9.906, 4.095, 5.165], [3.463, 7.453, 2.19], [1.76, 1.571, 4.275], [5.071, 0.861, 4.568], [10.485, 9.772, 6.624], [6.114, 8.714, 2.783], [5.246, 3.3, 0.979], [9.982, 4.488, 1.286], [6.13, 9.526, 6.805], [10.558, 3.946, 8.841], [8.032, 2.117, 6.642], [2.909, 9.175, 4.943], [3.893, 4.277, 3.988]], "Zn": [[9.422, 1.715, 3.252], [2.403, 2.909, 9.851], [4.377, 6.801, 5.588], [8.998, 0.23, 8.806], [0.895, 6.002, 3.501], [8.527, 2.272, 10.648], [1.814, 9.701, 9.582], [8.743, 9.977, 0.899], [9.33, 7.37, 1.699], [6.815, 0.746, 1.941], [6.702, 5.774, 3.02], [0.206, 0.955, 0.796]]}}, "run_times": ["r²SCAN response to a field in our DFT code, 4 runs (101 atoms): 32 to 43 s each on one H100."]}